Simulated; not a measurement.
{"formula": "Rh2MoIn", "space_group": "P4/mmm", "property": "plasma frequency and Fermi velocity", "method": {"name": "r²SCAN", "program": "The DFT code and BoltzTraP2 26.3.1", "known_error": "In our tests on 28 metals, its plasma frequencies missed the measured ones by 13% in the median and were mostly too high, most of all in the magnets Fe and FeSn, at 1.7 and 2.6 times the measured."}, "notes": ["BoltzTraP2 interpolated the bands from 288 irreducible k-points. The sums over the Fermi surface are at 300 K, without spin–orbit coupling. The plasma frequency is Drude's, unscreened. All electrons are taken to have one mean free path λ, which isn't calculated. Correlations that make electrons heavier are left out."], "values": {"plasma_frequency_eV": 5.63, "rms_fermi_velocity_1e5_m_per_s": 6.03, "resistivity_times_mean_free_path_1e-16_ohm_m2": 9.96, "lowest_plasma_frequency_eV": 5.62, "highest_plasma_frequency_eV": 5.64, "resistivity_times_mean_free_path_along_best_axis_1e-16_ohm_m2": 9.44, "resistivity_times_mean_free_path_along_worst_axis_1e-16_ohm_m2": 11.2}, "structure": {"cell": {"a": 2.867, "c": 7.528}, "sites": [["Rh", "2g", 0, 0, 0.2376], ["Mo", "1c", 0.5, 0.5, 0], ["In", "1d", 0.5, 0.5, 0.5]], "relaxed_in": "r²SCAN", "starting_structure": "a calculated one from the Alexandria database"}, "ground_state": {"method": "r²SCAN", "program": "dft", "energy_above_hull_meV_per_atom": 57, "magnetic_order": "none"}, "notes_on_the_results": {"notes": ["The plasma frequency is 5.64 eV in the ab plane and 5.62 along c, with a root mean square of 5.63. On their own k-mesh, these sums have 0.52 states per eV and atom at the Fermi level.", "The resistivity times λ is 9.44 × 10⁻¹⁶ Ω m² in the ab plane and 11.2 along c, with a harmonic mean of 9.96."]}, "run_times": {"this_property": ["r²SCAN single point with band energies, 3 runs (4 atoms, 726 k-points): from 8 s (bands at 288 k-points) to 10 s (bands at 320 k-points) on 4 vCPUs (AMD EPYC), summing to 27 s.", "BoltzTraP2, band interpolation and Boltzmann transport, 2 runs (4 atoms, 7 bands): 15 s (126 irreducible k-points) and 18 s (288 irreducible k-points) on 4 vCPUs (Intel Xeon).", "Together these used 4.0 vCPU-minutes."]}}